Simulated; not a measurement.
{"formula": "TaNb2Ru", "space_group": "P4/mmm", "property": "plasma frequency and Fermi velocity", "method": {"name": "r²SCAN", "program": "The DFT code and BoltzTraP2 26.3.1", "known_error": "In our tests on 28 metals, its plasma frequencies missed the measured ones by 13% in the median and were mostly too high, most of all in the magnets Fe and FeSn, at 1.7 and 2.6 times the measured."}, "notes": ["BoltzTraP2 interpolated the bands from 664 irreducible k-points. The sums over the Fermi surface are at 300 K, without spin–orbit coupling. The plasma frequency is Drude's, unscreened. All electrons are taken to have one mean free path λ, which isn't calculated. Correlations that make electrons heavier are left out."], "caution": "The crystal's structure or ground state is in some doubt; see the notes after the results.", "values": {"plasma_frequency_eV": 5.57, "rms_fermi_velocity_1e5_m_per_s": 6.8, "resistivity_times_mean_free_path_1e-16_ohm_m2": 11.8, "lowest_plasma_frequency_eV": 4.78, "highest_plasma_frequency_eV": 5.92, "resistivity_times_mean_free_path_along_best_axis_1e-16_ohm_m2": 10.4, "resistivity_times_mean_free_path_along_worst_axis_1e-16_ohm_m2": 16.1}, "structure": {"cell": {"a": 3.217, "c": 6.519}, "sites": [["Ta", "1a", 0, 0, 0], ["Nb", "2h", 0.5, 0.5, 0.2569], ["Ru", "1b", 0, 0, 0.5]], "relaxed_in": "r²SCAN", "starting_structure": "a calculated one from the Alexandria database"}, "ground_state": {"method": "r²SCAN", "program": "dft", "energy_above_hull_meV_per_atom": 46, "magnetic_order": "none"}, "notes_on_the_results": {"notes": ["The plasma frequency is 5.92 eV in the ab plane and 4.78 along c, with a root mean square of 5.57. On their own k-mesh, these sums have 0.43 states per eV and atom at the Fermi level.", "The resistivity times λ is 10.4 × 10⁻¹⁶ Ω m² in the ab plane and 16.1 along c, with a harmonic mean of 11.8.", "The remaining notes are on the crystal's structure and ground state.", "Another structure of this formula, one from OQMD in space group F-43m, lies 29 meV per atom below the crystal."]}, "run_times": {"this_property": ["r²SCAN single point with band energies, 5 runs (4 atoms, 648 k-points): from 6 s (bands at 108 k-points) to 19 s (bands at 320 k-points) on 4 vCPUs (Intel Xeon), summing to 66 s.", "BoltzTraP2, band interpolation and Boltzmann transport, 3 runs (4 atoms): from 8 s (5 bands, 108 irreducible k-points) to 11 s (6 bands, 664 irreducible k-points) on 4 vCPUs (Intel Xeon), summing to 30 s.", "Together these used 6.4 vCPU-minutes."]}}